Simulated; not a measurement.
{"formula": "Sc2Pd9Sn", "space_group": "P4/mmm", "property": "optical response and colour of a metal", "method": {"name": "r²SCAN", "program": "dft", "known_error": "In our tests on 21 metals, its reflectance near 633 nm missed the measured one by 4 percentage points in the median, but by 19 to 28 in copper, TiN and AuAl₂, and in an earlier test by 38 in VN."}, "notes": ["The spectrum is that of independent particles, without local fields or spin–orbit coupling. The free electrons' damping isn't calculated, but taken as 0.1 eV. The transitions between bands are smeared by 0.1 eV, and their lifetimes, which would smooth peaks and dips, are left out.", "A reflectance is a flat surface's at normal incidence, and the colour is that of its mirror reflection in daylight. They and ε are means over polarisations. The film is free-standing and has that mean ε, and the sunlight is AM1.5G. The sphere is far smaller than the wavelength, and a value for a range is a mean over photon energy.", "The lowest plasmon is taken as the first energy at which ε₁ rises through zero with an ε₂ under 2, or under 5 if that zero is sharp."], "values": {"unscreened_plasma_energy_of_free_electrons_eV": 3.59, "least_unscreened_plasma_energy_over_polarisations_eV": 3.1, "polarisation_of_plasmon_and_onset": "across c", "lowest_plasmon_eV": null, "interband_onset_eV": null, "reflectance_percent": {"450 nm": 66, "550 nm": 58, "633 nm": 54, "650 nm": 54}, "permittivity_at_633_nm": {"ε1": 9.2, "ε2": 26}, "interband_ε2": {"0.5 eV": 53, "0.75 eV": 31, "1 eV": 22, "1.25 eV": 25, "1.5 eV": 27, "2 eV": 27, "3 eV": 13, "5 eV": 6.9}, "colour_CIELAB": {"L*": 81, "a*": -2, "b*": -6, "C*": 6}, "sunlight_absorbed_by_an_opaque_piece_percent": 42, "daylight_through_a_10_nm_film_percent": 14, "width_of_hyperbolic_range_eV": 0.0, "absorption_of_a_small_sphere_in_water_um2_per_um3": {"400 to 700 nm": 11, "700 to 1350 nm": 4.4}, "mean_interband_ε2_from_800_to_2500_nm": 29}, "structure": {"cell": {"a": 3.993, "c": 11.894}, "sites": [["Sc", "2g", 0, 0, 0.3345], ["Pd", "1c", 0.5, 0.5, 0], ["Pd", "2e", 0, 0.5, 0.5], ["Pd", "2h", 0.5, 0.5, 0.3333], ["Pd", "4i", 0, 0.5, 0.1676], ["Sn", "1a", 0, 0, 0]], "relaxed_in": "r²SCAN", "starting_structure": "a calculated one from the Alexandria database"}, "ground_state": {"method": "r²SCAN", "program": "dft", "energy_above_hull_meV_per_atom": 0, "magnetic_order": "none"}, "notes_on_the_results": {"notes": ["The free electrons' plasma energy is 3.59 eV (3.8 across c and 3.1 along c). The plasmon is given for light polarised across c, where the crystal conducts best. That polarisation's ε₁ first rises through zero at 0.87 eV, but with an ε₂ of 24 that is too damped to count as a plasmon. That polarisation has no plasmon up to 24 eV.", "Up to 8 eV, the mean ε₂ of the transitions between bands has a local peak of 32 at 2.4 eV. For light polarised across c, the ε₂ of the transitions between bands is already over 1 at 0.3 eV, the lowest energy that is looked at, so no onset is given.", "At 633 nm, depending on the polarisation, it reflects 54% across c and 56% along c, a contrast of 2 points.", "Between 0.5 and 5 eV, a small sphere of it in water absorbs with its most prominent peak at 3.42 eV, where its cross-section for each volume is 37 μm² per μm³ and ε is −3.1 + 8.8i for the polarisation that absorbs most. By 5 eV that cross-section has risen further, to 77. The sphere's plasmon needs ε₁ near −3.5 and a small ε₂.", "From 0.87 eV to 1.08 eV, ε₁ is negative for one polarisation and positive for another, and that is the widest of several such stretches. But to count as hyperbolic it has to be larger in size than ε₂ in both, and no such range is 0.05 eV wide. Within that stretch it comes nearest at 0.96 eV, where ε is 4.6 + 20i across c and −7.6 + 35i along c."]}, "run_times": {"this_property": ["r²SCAN single point with independent-particle optics (12 atoms, 324 k-points, 162-point k-mesh for the optics, 213 bands, k·p interpolation between the k-points): 3.1 min on 4 vCPUs (AMD EPYC)."]}}